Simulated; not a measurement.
{"formula": "Tm8Rh5C12", "space_group": "C2/m", "property": "Bader charges", "method": {"name": "r²SCAN, with Bader's analysis of the density", "program": "our DFT code", "known_error": "In our tests on ten compounds of lanthanides with 4f in the core, our DFT code's charge on the lanthanide was 0.03 to 0.08 e higher than VASP's, and no other element's differed by more."}, "notes": ["Sites are numbered by element in the order of the structure's list, and are given only where an element's atoms differ by 0.05 e or more.", "A Bader charge is not an oxidation state: in a salt it's usually smaller, and in an alloy it also counts how the atoms share the space.", "Our own script averages the atoms' charges, and gives any maximum of the density on a bond between two like atoms of a non-metal or metalloid to those atoms.", "Electrons between the atoms, as in an electride, count as an atom's unless the density has a maximum there.", "The remaining notes are on the crystal's structure and ground state.", "Tm is calculated as trivalent, with its 4f electrons held in the core, so their moment and levels are left out. Its PAW file is pslibrary's, regenerated with an added f projector that was set by agreement with VASP."], "structure": {"cell": {"a": 27.651, "b": 3.46, "c": 7.265, "beta": 94.36}, "sites": [["Tm", "4i", 0.2931, 0, 0.8846], ["Tm", "4i", 0.2999, 0, 0.3922], ["Tm", "4i", 0.4119, 0, 0.1742], ["Tm", "4i", 0.453, 0, 0.7075], ["Rh", "2a", 0, 0, 0], ["Rh", "4i", 0.1104, 0, 0.492], ["Rh", "4i", 0.1159, 0, 0.1243], ["C", "4i", 0.0229, 0, 0.7528], ["C", "4i", 0.0481, 0, 0.6109], ["C", "4i", 0.1586, 0, 0.8702], ["C", "4i", 0.1685, 0, 0.3438], ["C", "4i", 0.2074, 0, 0.8677], ["C", "4i", 0.2168, 0, 0.3653]], "relaxed_in": "r²SCAN", "starting_structure": "a calculated one from the Materials Project"}, "values": {"mean_charges_e": {"Tm": 1.79, "Rh": -0.59, "C": -0.95}, "charges_of_unlike_sites_e": {"Tm1": 1.82, "Tm2": 1.83, "Tm3": 1.77, "Tm4": 1.75, "Rh1": -0.52, "Rh2": -0.51, "Rh3": -0.71, "C1": -0.94, "C2": -0.75, "C3": -0.98, "C4": -0.76, "C5": -1.16, "C6": -1.1}, "mean_basin_volumes_Å3": {"Tm": 13.7, "Rh": 19.5, "C": 11.6}}, "ground_state": {"method": "r²SCAN", "program": "our DFT code", "energy_above_hull_meV_per_atom": 34, "magnetic_order_without_4f_moments": "none"}, "run_times": {"this_property": ["Our DFT code, r²SCAN single point with Bader charges (25 atoms, 315 k-points): 65 s on 16 vCPUs (AMD EPYC)."]}}